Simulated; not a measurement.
{"formula": "V12RhGe3", "space_group": "Pmmm", "property": "plasma frequency and Fermi velocity", "method": {"name": "r²SCAN", "program": "The DFT code and BoltzTraP2 26.3.1", "known_error": "In our tests on 28 metals, its plasma frequencies missed the measured ones by 13% in the median and were mostly too high, most of all in the magnets Fe and FeSn, at 1.7 and 2.6 times the measured."}, "notes": ["BoltzTraP2 interpolated the bands from 2940 irreducible k-points. The sums over the Fermi surface are at 300 K, without spin–orbit coupling. The plasma frequency is Drude's, unscreened. All electrons are taken to have one mean free path λ, which isn't calculated. Correlations that make electrons heavier are left out."], "values": {"plasma_frequency_eV": 2.31, "rms_fermi_velocity_1e5_m_per_s": 1.65, "resistivity_times_mean_free_path_1e-16_ohm_m2": 16.7, "lowest_plasma_frequency_eV": 2.14, "highest_plasma_frequency_eV": 2.47, "resistivity_times_mean_free_path_along_best_axis_1e-16_ohm_m2": 14.0, "resistivity_times_mean_free_path_along_worst_axis_1e-16_ohm_m2": 20.0}, "structure": {"cell": {"a": 4.732, "b": 4.733, "c": 9.486}, "sites": [["V", "2m", 0, 0.2512, 0], ["V", "2n", 0, 0.2463, 0.5], ["V", "2s", 0.5, 0, 0.1186], ["V", "2s", 0.5, 0, 0.3694], ["V", "4x", 0.2504, 0.5, 0.2504], ["Rh", "1f", 0.5, 0.5, 0], ["Ge", "1h", 0.5, 0.5, 0.5], ["Ge", "2q", 0, 0, 0.2514]], "relaxed_in": "r²SCAN", "starting_structure": "a calculated one from the Alexandria database"}, "ground_state": {"method": "r²SCAN", "program": "dft", "energy_above_hull_meV_per_atom": 5, "magnetic_order": "none"}, "notes_on_the_results": {"notes": ["The plasma frequency is 2.47 eV along b, 2.30 along a and 2.14 along c, with a root mean square of 2.31. On their own k-mesh, these sums have 1.00 states per eV and atom at the Fermi level.", "The resistivity times λ is 14.0 × 10⁻¹⁶ Ω m² along b, 17.3 along a and 20.0 along c, with a harmonic mean of 16.7."]}, "run_times": {"this_property": ["r²SCAN single point with band energies, 12 runs (16 atoms, 216 k-points): from 15 s (bands at 80 k-points) to 51 s (bands at 580 k-points) on 16 vCPUs (AMD EPYC), summing to 6.4 min.", "BoltzTraP2, band interpolation and Boltzmann transport, 5 runs (16 atoms, 14 bands): from 3 s (180 irreducible k-points) to 55 s (2,940 irreducible k-points) on 4 vCPUs (Intel Xeon), summing to 76 s.", "Together these used 1.8 vCPU-hours."]}}